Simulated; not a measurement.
{"material": "CoGa₃ on Si(001)", "family": "metallic compounds on silicon and germanium", "design": {"semiconductor": "Si", "face": "(001)", "contact": "CoGa3"}, "name": "CoGa₃ on Si(001)", "semiconductor": "Si", "semiconductor_face": "(001)", "contact": "CoGa3", "contact_structure": "relaxed from COD 1536084", "contact_space_group": "P4_2/mnm", "spin": "none, so any magnetic order is left out", "terminating_element": null, "segregated_element": null, "method": "Periodic cells of alternating semiconductor and contact, each with two interfaces and its own orientation of the contact, which takes the strain. The learned potential PET-MAD chose each cell's endings and arrangement. Our DFT code then relaxed all but the semiconductor's middle in r²SCAN (PAW, 480 eV). A barrier joins r²SCAN's Fermi level to the bulk's HSE06 band edges through the electrostatic potential in that middle, with spin–orbit coupling in the valence edge. It and the interface energy are means of the cell's two interfaces. The interface energy is against the bulk semiconductor and the strained contact, whose strain energy is the learned potential's, at the chemical potentials given, which are in the middle of any range that is left free, and against the pure element for any added atoms. That with no reservoir has each cell at the potentials that favour it least, of those that the two crystals allow. A relaxation has settled once its forces are under 0.12 eV/Å and the next step promises under 0.03 eV, or once they are under 0.35 eV/Å and two steps have gained under 0.03 eV.", "check_against_measurements": {"summary": "This method failed its comparison with measurements on such contacts. Against published barriers of 12 compound contacts on Si and Ge, half of them sputtered nitrides and most with one reading, it was 0.30 eV off (root mean square). The difference between two contacts was 0.36 eV off, which is worse than the 0.26 eV of predicting none, and had the right sign in only 7 of 18 pairs that differ by 0.2 eV or more. Three of the nitrides, including the worst miss, had an amorphous layer at the interface, which the calculation lacks, but it fails without them too. SiGe and interface energies are unchecked. So these values are this method's, and aren't known to be a real contact's.", "properties": {}}, "notes": ["every interface is clean and at 0 K; the search lets the outer 3 to 4 Å of each crystal mix, which for a reactive metal can take up most or all of the contact, as that may be only 11 Å thick", "the search is short and can miss the lowest arrangement, and the barriers have no image lowering or band bending", "the k-mesh is shifted to leave out the zone's centre, so states at a band's very edge aren't sampled; a negative barrier means that the Fermi level lies in the band, and its size is rough", "VASP supplied the band edges' small steps from the k-mesh to the true extrema, and the spin–orbit shift"], "electron_barrier_eV": 0.46, "hole_barrier_eV": 0.66, "hse06_band_gap_eV": 1.12, "interface_energy_J_per_m2": 0.86, "interface_energy_with_no_reservoir_J_per_m2": 1.07, "values_are": "means over the cells", "cells_without_a_result": 0, "barrier_standard_error_eV": 0.1, "barrier_standard_error_is": "from the 0.14 eV by which such a contact's cells usually scatter", "chemical_potentials_against_the_elements_eV": {"Si": 0.0, "Co": -0.39, "Ga": -0.13}, "cells": [{"contact_face": "(001)", "contact_strains_percent": [-1.6, -1.6], "area_angstrom2": 74.0, "formula": "Co24Ga52Si79", "electron_barrier_eV": 0.47, "hole_barrier_eV": 0.65, "interface_energy_J_per_m2": 0.88, "depth_of_the_deepest_atom_whose_bonding_differs_from_the_bulks_angstrom": 4.1, "k_mesh": [4, 4, 1], "largest_force_eV_per_angstrom": 0.092, "relaxation_settled": true, "thickest_mixed_layer_angstrom": 1.2, "contact_atoms": 76, "contact_atoms_over_3.6_angstrom_from_the_semiconductors": 46, "structure_from_the_learned_potential": {"lattice_angstrom": [[3.846, 7.693, 0.0], [-7.693, 3.846, 0.0], [3.663, -1.881, 35.962]], "species": ["Ga", "Co", "Co", "Co", "Ga", "Ga", "Co", "Ga", "Ga", "Ga", "Ga", "Ga", "Ga", "Ga", "Ga", "Ga", "Ga", "Co", "Co", "Ga", "Co", "Co", "Ga", "Co", "Si", "Ga", "Si", "Si", "Si", "Si", "Co", "Si", "Si", "Si", "Si", "Si", "Si", "Si", "Si", "Si", "Si", "Si", "Si", "Si", "Si", "Si", "Si", "Si", "Si", "Si", "Si", "Si", "Si", "Si", "Si", "Si", "Si", "Si", "Si", "Si", "Si", "Si", "Si", "Si", "Si", "Si", "Si", "Si", "Si", "Si", "Si", "Si", "Si", "Si", "Si", "Si", "Si", "Si", "Si", "Si", "Si", "Si", "Si", "Si", "Si", "Si", "Si", "Si", "Si", "Si", "Si", "Si", "Si", "Si", "Si", "Si", "Si", "Si", "Si", "Si", "Si", "Co", "Si", "Si", "Co", "Si", "Si", "Ga", "Ga", "Ga", "Co", "Co", "Ga", "Co", "Co", "Ga", "Ga", "Ga", "Ga", "Ga", "Ga", "Ga", "Ga", "Ga", "Ga", "Co", "Co", "Ga", "Co", "Co", "Ga", "Ga", "Ga", "Ga", "Ga", "Ga", "Ga", "Ga", "Ga", "Ga", "Ga", "Ga", "Ga", "Co", "Co", "Co", "Co", "Ga", "Ga", "Ga", "Ga", "Ga", "Ga", "Ga", "Ga"], "cartesian_positions_angstrom": [[-1.871, 7.671, -14.868], [-1.615, 9.972, -14.885], [-4.023, 11.168, -14.86], [0.288, 4.171, -14.854], [2.002, 5.725, -14.808], [0.042, 1.896, -14.816], [-2.109, 5.362, -14.792], [-3.782, 3.806, -14.708], [-0.334, 5.999, -13.344], [-3.339, 9.384, -13.322], [-6.121, 4.062, -13.163], [-1.485, 3.536, -13.162], [2.213, 8.182, -13.139], [-6.028, 7.188, -13.098], [-3.624, 6.036, -13.085], [-0.265, 9.364, -12.969], [2.014, 5.751, -11.818], [-4.101, 7.903, -11.698], [0.422, 7.42, -11.679], [-1.849, 7.626, -11.487], [-5.647, 5.562, -11.306], [-1.969, 2.088, -11.265], [-3.843, 3.859, -11.162], [-2.142, 10.162, -11.142], [0.042, 3.213, -10.978], [-0.072, 0.428, -10.871], [-0.077, 9.165, -10.285], [0.009, 5.672, -10.182], [-3.865, 6.294, -10.093], [-3.902, 9.372, -9.931], [-5.676, 7.622, -9.758], [-1.424, 1.933, -9.005], [-6.475, 5.668, -8.984], [-1.945, 5.762, -8.825], [-1.827, 9.64, -8.775], [1.839, 5.83, -8.655], [-1.913, 3.792, -7.546], [-5.783, 3.915, -7.501], [1.943, 7.825, -7.485], [-5.804, 7.647, -7.456], [-1.906, 7.683, -7.461], [0.019, 7.709, -6.119], [-3.839, 3.854, -6.157], [-3.855, 7.677, -6.126], [-7.683, 3.84, -6.113], [-0.033, 3.845, -6.12], [0.0, 9.616, -4.76], [-3.846, 5.77, -4.76], [-3.846, 9.616, -4.76], [0.0, 1.923, -4.76], [0.0, 5.77, -4.76], [1.923, 5.77, -3.4], [-1.923, 1.923, -3.4], [-1.923, 5.77, -3.4], [-1.923, 9.616, -3.4], [-5.77, 5.77, -3.4], [1.923, 7.693, -2.04], [-1.923, 3.846, -2.04], [-1.923, 7.693, -2.04], [-5.77, 3.846, -2.04], [-5.77, 7.693, -2.04], [-3.846, 7.693, -0.68], [-7.693, 3.846, -0.68], [0.0, 3.846, -0.68], [0.0, 7.693, -0.68], [-3.846, 3.846, -0.68], [-3.846, 9.616, 0.68], [0.0, 1.923, 0.68], [0.0, 5.77, 0.68], [0.0, 9.616, 0.68], [-3.846, 5.77, 0.68], [-1.923, 5.77, 2.04], [-1.923, 9.616, 2.04], [-5.77, 5.77, 2.04], [1.923, 5.77, 2.04], [-1.923, 1.923, 2.04], [-1.923, 7.693, 3.4], [-5.77, 3.846, 3.4], [-5.77, 7.693, 3.4], [1.923, 7.693, 3.4], [-1.923, 3.846, 3.4], [0.0, 3.846, 4.76], [0.0, 7.693, 4.76], [-3.846, 3.846, 4.76], [-3.846, 7.693, 4.76], [-3.846, 11.539, 4.76], [-0.026, 5.755, 6.12], [-0.002, 9.617, 6.099], [-3.865, 5.776, 6.126], [-3.817, 9.635, 6.107], [0.031, 1.907, 6.179], [1.931, 5.788, 7.42], [-1.948, 1.912, 7.46], [-1.901, 9.701, 7.464], [-1.955, 5.657, 7.511], [-5.72, 5.713, 7.586], [-1.913, 7.65, 8.709], [1.762, 3.9, 8.783], [1.807, 7.697, 8.795], [-2.427, 3.705, 8.913], [-5.029, 3.968, 9.116], [-2.098, 9.657, 9.72], [-0.235, 4.517, 9.831], [-3.912, 10.992, 9.926], [-5.213, 6.058, 10.074], [-3.855, 7.898, 10.208], [-0.122, 7.754, 10.234], [-2.961, 5.587, 10.747], [0.15, 2.017, 10.853], [-3.808, 2.503, 10.915], [-1.685, 3.564, 11.203], [-6.131, 3.974, 11.276], [1.741, 5.808, 11.337], [-0.521, 5.91, 11.507], [-3.72, 9.561, 11.601], [-5.386, 5.631, 12.777], [0.122, 4.05, 12.881], [-1.809, 9.89, 12.881], [3.553, 7.558, 12.912], [0.153, 7.526, 13.055], [-2.31, 2.231, 13.092], [-2.126, 5.322, 13.158], [-4.234, 7.958, 13.131], [-4.08, 3.863, 14.452], [1.808, 5.793, 14.519], [2.04, 8.097, 14.609], [1.597, 3.48, 14.612], [-2.047, 7.708, 14.622], [-3.742, 6.131, 14.634], [-0.354, 9.27, 14.635], [-0.051, 1.902, 14.619], [-2.42, 2.204, 16.146], [-4.357, 7.933, 16.175], [0.275, 7.482, 16.176], [-5.509, 5.526, 16.162], [-1.818, 10.013, 16.315], [0.118, 4.245, 16.288], [3.474, 7.324, 16.322], [-2.277, 5.39, 16.309], [1.797, 5.764, 17.894], [-3.968, 3.864, 17.881], [-2.054, 7.695, 17.832], [-0.117, 1.944, 17.839], [-0.478, 6.024, 17.864], [-6.255, 4.094, 17.876], [-1.674, 3.636, 17.86], [-3.609, 9.384, 17.871], [3.498, 7.361, 19.403], [-2.265, 5.422, 19.426], [-1.824, 9.986, 19.412], [0.102, 4.207, 19.438], [0.242, 7.517, 19.536], [-5.558, 5.559, 19.583], [-2.387, 2.191, 19.575], [-4.335, 7.916, 19.571]]}, "structure_relaxed_in_r2scan": {"lattice_angstrom": [[3.846, 7.693, 0.0], [-7.693, 3.846, 0.0], [3.677, -1.854, 35.951]], "species": ["Ga", "Co", "Co", "Co", "Ga", "Ga", "Co", "Ga", "Ga", "Ga", "Ga", "Ga", "Ga", "Ga", "Ga", "Ga", "Ga", "Co", "Co", "Ga", "Co", "Co", "Ga", "Co", "Si", "Ga", "Si", "Si", "Si", "Si", "Co", "Si", "Si", "Si", "Si", "Si", "Si", "Si", "Si", "Si", "Si", "Si", "Si", "Si", "Si", "Si", "Si", "Si", "Si", "Si", "Si", "Si", "Si", "Si", "Si", "Si", "Si", "Si", "Si", "Si", "Si", "Si", "Si", "Si", "Si", "Si", "Si", "Si", "Si", "Si", "Si", "Si", "Si", "Si", "Si", "Si", "Si", "Si", "Si", "Si", "Si", "Si", "Si", "Si", "Si", "Si", "Si", "Si", "Si", "Si", "Si", "Si", "Si", "Si", "Si", "Si", "Si", "Si", "Si", "Si", "Si", "Co", "Si", "Si", "Co", "Si", "Si", "Ga", "Ga", "Ga", "Co", "Co", "Ga", "Co", "Co", "Ga", "Ga", "Ga", "Ga", "Ga", "Ga", "Ga", "Ga", "Ga", "Ga", "Co", "Co", "Ga", "Co", "Co", "Ga", "Ga", "Ga", "Ga", "Ga", "Ga", "Ga", "Ga", "Ga", "Ga", "Ga", "Ga", "Ga", "Co", "Co", "Co", "Co", "Ga", "Ga", "Ga", "Ga", "Ga", "Ga", "Ga", "Ga"], "cartesian_positions_angstrom": [[-1.899, 7.649, -14.886], [-1.621, 9.947, -14.892], [-4.046, 11.142, -14.82], [0.285, 4.144, -14.856], [1.99, 5.698, -14.795], [0.003, 1.873, -14.8], [-2.129, 5.34, -14.794], [-3.782, 3.772, -14.766], [-0.378, 5.968, -13.329], [-3.329, 9.388, -13.286], [-6.079, 4.042, -13.187], [-1.516, 3.548, -13.126], [2.176, 8.161, -13.11], [-6.024, 7.142, -13.103], [-3.647, 6.001, -13.087], [-0.292, 9.324, -12.98], [1.97, 5.708, -11.806], [-4.128, 7.89, -11.714], [0.39, 7.38, -11.675], [-1.881, 7.635, -11.507], [-5.678, 5.483, -11.293], [-1.962, 2.082, -11.217], [-3.866, 3.82, -11.185], [-2.103, 10.14, -11.139], [0.06, 3.172, -11.01], [-0.05, 0.397, -10.888], [-0.089, 9.139, -10.31], [0.041, 5.721, -10.111], [-3.936, 6.311, -10.11], [-3.917, 9.383, -9.957], [-5.776, 7.661, -9.778], [-1.358, 1.941, -8.974], [-6.475, 5.684, -8.954], [-1.974, 5.747, -8.846], [-1.847, 9.639, -8.792], [1.849, 5.834, -8.599], [-1.904, 3.794, -7.531], [-5.773, 3.913, -7.503], [1.956, 7.84, -7.473], [-5.798, 7.65, -7.445], [-1.904, 7.676, -7.471], [0.02, 7.712, -6.12], [-3.835, 3.849, -6.153], [-3.849, 7.674, -6.129], [-7.673, 3.843, -6.108], [-0.024, 3.853, -6.114], [0.0, 9.616, -4.76], [-3.846, 5.77, -4.76], [-3.846, 9.616, -4.76], [0.0, 1.923, -4.76], [0.0, 5.77, -4.76], [1.923, 5.77, -3.4], [-1.923, 1.923, -3.4], [-1.923, 5.77, -3.4], [-1.923, 9.616, -3.4], [-5.77, 5.77, -3.4], [1.923, 7.693, -2.04], [-1.923, 3.846, -2.04], [-1.923, 7.693, -2.04], [-5.77, 3.846, -2.04], [-5.77, 7.693, -2.04], [-3.846, 7.693, -0.68], [-7.693, 3.846, -0.68], [0.0, 3.846, -0.68], [0.0, 7.693, -0.68], [-3.846, 3.846, -0.68], [-3.846, 9.616, 0.68], [0.0, 1.923, 0.68], [0.0, 5.77, 0.68], [0.0, 9.616, 0.68], [-3.846, 5.77, 0.68], [-1.923, 5.77, 2.04], [-1.923, 9.616, 2.04], [-5.77, 5.77, 2.04], [1.923, 5.77, 2.04], [-1.923, 1.923, 2.04], [-1.923, 7.693, 3.4], [-5.77, 3.846, 3.4], [-5.77, 7.693, 3.4], [1.923, 7.693, 3.4], [-1.923, 3.846, 3.4], [0.0, 3.846, 4.76], [0.0, 7.693, 4.76], [-3.846, 3.846, 4.76], [-3.846, 7.693, 4.76], [-3.846, 11.539, 4.76], [-0.034, 5.75, 6.127], [0.003, 9.62, 6.098], [-3.871, 5.772, 6.125], [-3.83, 9.641, 6.099], [0.026, 1.907, 6.183], [1.925, 5.813, 7.422], [-1.952, 1.937, 7.476], [-1.908, 9.745, 7.433], [-1.973, 5.645, 7.518], [-5.722, 5.723, 7.587], [-1.826, 7.698, 8.587], [1.768, 3.907, 8.766], [1.793, 7.719, 8.822], [-2.485, 3.717, 8.94], [-5.02, 3.947, 9.096], [-2.13, 9.638, 9.688], [-0.194, 4.494, 9.872], [-3.91, 11.002, 9.935], [-5.161, 6.071, 10.048], [-3.829, 7.92, 10.174], [-0.172, 7.729, 10.229], [-2.92, 5.627, 10.848], [0.184, 2.007, 10.84], [-3.843, 2.51, 10.929], [-1.691, 3.555, 11.177], [-6.103, 3.958, 11.281], [1.762, 5.764, 11.354], [-0.498, 5.902, 11.525], [-3.702, 9.559, 11.593], [-5.344, 5.66, 12.712], [0.136, 3.999, 12.86], [-1.806, 9.87, 12.873], [3.542, 7.558, 12.884], [0.178, 7.52, 13.06], [-2.293, 2.224, 13.075], [-2.032, 5.338, 13.242], [-4.232, 7.962, 13.12], [-4.094, 3.871, 14.375], [1.816, 5.785, 14.5], [2.058, 8.09, 14.591], [1.606, 3.476, 14.604], [-2.048, 7.738, 14.593], [-3.734, 6.134, 14.612], [-0.341, 9.281, 14.628], [-0.038, 1.9, 14.626], [-2.413, 2.209, 16.142], [-4.35, 7.912, 16.185], [0.286, 7.502, 16.183], [-5.494, 5.51, 16.146], [-1.817, 10.022, 16.296], [0.089, 4.258, 16.232], [3.486, 7.324, 16.314], [-2.271, 5.386, 16.283], [1.803, 5.752, 17.859], [-3.958, 3.866, 17.859], [-2.045, 7.692, 17.82], [-0.099, 1.952, 17.823], [-0.469, 6.027, 17.852], [-6.244, 4.097, 17.88], [-1.672, 3.628, 17.858], [-3.608, 9.374, 17.873], [3.506, 7.349, 19.393], [-2.247, 5.414, 19.434], [-1.786, 9.965, 19.382], [0.119, 4.204, 19.414], [0.242, 7.538, 19.505], [-5.549, 5.552, 19.574], [-2.408, 2.192, 19.557], [-4.345, 7.891, 19.535]]}}, {"contact_face": "(100)", "contact_strains_percent": [-1.6, -5.0], "area_angstrom2": 74.0, "formula": "Co26Ga68Si90", "electron_barrier_eV": 0.45, "hole_barrier_eV": 0.67, "interface_energy_J_per_m2": 0.84, "k_mesh": [4, 4, 1], "largest_force_eV_per_angstrom": 0.078, "relaxation_settled": true, "thickest_mixed_layer_angstrom": 0.7, "contact_atoms": 94, "contact_atoms_over_3.6_angstrom_from_the_semiconductors": 70, "structure_from_the_learned_potential": {"lattice_angstrom": [[3.846, 7.693, 0.0], [-7.693, 3.846, 0.0], [-1.81, 5.139, 42.793]], "species": ["Ga", "Ga", "Ga", "Ga", "Co", "Co", "Ga", "Ga", "Ga", "Ga", "Co", "Co", "Ga", "Ga", "Ga", "Ga", "Ga", "Co", "Ga", "Co", "Ga", "Ga", "Co", "Si", "Si", "Si", "Si", "Co", "Si", "Si", "Si", "Si", "Si", "Si", "Si", "Si", "Si", "Si", "Si", "Si", "Si", "Si", "Si", "Si", "Si", "Si", "Si", "Si", "Si", "Si", "Si", "Si", "Si", "Si", "Si", "Si", "Si", "Si", "Si", "Si", "Si", "Si", "Si", "Si", "Si", "Si", "Si", "Si", "Si", "Si", "Si", "Si", "Si", "Si", "Si", "Si", "Si", "Si", "Si", "Si", "Si", "Si", "Si", "Si", "Si", "Si", "Si", "Si", "Si", "Si", "Si", "Si", "Si", "Si", "Si", "Si", "Si", "Si", "Si", "Si", "Si", "Si", "Si", "Si", "Si", "Si", "Si", "Si", "Si", "Si", "Si", "Si", "Si", "Si", "Ga", "Co", "Ga", "Ga", "Co", "Ga", "Ga", "Ga", "Ga", "Co", "Ga", "Co", "Ga", "Ga", "Ga", "Ga", "Co", "Co", "Ga", "Ga", "Ga", "Ga", "Co", "Co", "Ga", "Ga", "Ga", "Ga", "Ga", "Ga", "Ga", "Ga", "Ga", "Ga", "Ga", "Ga", "Co", "Co", "Co", "Co", "Ga", "Ga", "Ga", "Ga", "Ga", "Ga", "Ga", "Ga", "Ga", "Ga", "Ga", "Ga", "Co", "Co", "Co", "Co", "Ga", "Ga", "Ga", "Ga", "Ga", "Ga", "Ga", "Ga", "Ga", "Ga", "Ga", "Ga", "Co", "Co"], "cartesian_positions_angstrom": [[-2.337, 7.199, -16.114], [-1.364, 4.299, -16.117], [-3.36, 10.068, -15.963], [-0.416, 1.394, -15.96], [-0.116, 6.344, -16.102], [-5.928, 4.363, -16.02], [-4.922, 7.964, -15.127], [1.824, 7.063, -15.08], [-3.942, 4.972, -15.083], [-2.982, 2.172, -15.046], [-1.937, 5.705, -14.4], [3.833, 7.658, -14.013], [0.281, 4.993, -14.023], [-1.737, 10.471, -13.945], [-0.797, 7.732, -13.885], [-6.349, 5.722, -13.881], [-3.348, 6.904, -13.081], [-5.646, 7.714, -12.961], [-2.269, 3.948, -12.842], [-3.682, 2.006, -12.795], [-1.448, 1.275, -12.683], [2.521, 6.171, -12.605], [-1.117, 5.885, -12.049], [-6.981, 3.925, -11.79], [0.413, 7.583, -11.664], [0.234, 3.95, -11.606], [-4.476, 3.728, -11.494], [-5.455, 5.729, -11.107], [-4.48, 7.759, -11.084], [-3.117, 5.666, -10.75], [-0.091, 1.951, -10.404], [0.004, 9.514, -10.275], [-3.772, 9.788, -10.19], [-0.024, 5.758, -10.062], [-1.921, 1.937, -8.901], [-5.825, 5.776, -8.919], [-1.877, 9.568, -8.842], [1.977, 5.851, -8.853], [-1.925, 5.74, -8.732], [-5.761, 7.705, -7.54], [-5.744, 3.854, -7.531], [1.931, 7.743, -7.476], [-1.917, 3.8, -7.454], [-1.956, 7.69, -7.441], [-0.001, 7.698, -6.12], [-3.852, 3.842, -6.122], [-3.879, 7.692, -6.114], [-7.669, 3.853, -6.137], [0.024, 3.844, -6.129], [0.0, 9.616, -4.76], [-3.846, 5.77, -4.76], [-3.846, 9.616, -4.76], [0.0, 1.923, -4.76], [0.0, 5.77, -4.76], [1.923, 5.77, -3.4], [-1.923, 1.923, -3.4], [-1.923, 5.77, -3.4], [-1.923, 9.616, -3.4], [-5.77, 5.77, -3.4], [1.923, 7.693, -2.04], [-1.923, 3.846, -2.04], [-1.923, 7.693, -2.04], [-5.77, 3.846, -2.04], [-5.77, 7.693, -2.04], [-3.846, 7.693, -0.68], [-7.693, 3.846, -0.68], [0.0, 3.846, -0.68], [0.0, 7.693, -0.68], [-3.846, 3.846, -0.68], [-3.846, 9.616, 0.68], [0.0, 1.923, 0.68], [0.0, 5.77, 0.68], [0.0, 9.616, 0.68], [-3.846, 5.77, 0.68], [-1.923, 5.77, 2.04], [-1.923, 9.616, 2.04], [-5.77, 5.77, 2.04], [1.923, 5.77, 2.04], [-1.923, 1.923, 2.04], [-1.923, 7.693, 3.4], [-5.77, 3.846, 3.4], [-5.77, 7.693, 3.4], [1.923, 7.693, 3.4], [-1.923, 3.846, 3.4], [0.0, 3.846, 4.76], [0.0, 7.693, 4.76], [-3.846, 3.846, 4.76], [-3.846, 7.693, 4.76], [-3.846, 11.539, 4.76], [0.007, 5.774, 6.123], [0.008, 9.614, 6.122], [-3.874, 5.774, 6.13], [-3.838, 9.613, 6.123], [-0.002, 1.915, 6.129], [-1.936, 5.82, 7.457], [-1.908, 9.648, 7.484], [1.937, 5.716, 7.484], [-1.925, 1.886, 7.493], [-5.795, 5.766, 7.526], [-1.902, 3.877, 8.763], [-1.968, 7.744, 8.846], [1.938, 7.614, 8.855], [-5.768, 3.842, 8.899], [1.891, 3.83, 8.918], [-0.044, 7.56, 10.171], [-3.781, 3.897, 10.169], [-0.069, 3.87, 10.25], [-3.837, 11.49, 10.264], [-3.864, 7.705, 10.281], [-3.16, 1.846, 11.132], [-3.176, 5.78, 11.508], [-0.283, 1.917, 11.568], [-4.392, 9.62, 11.655], [-0.695, 5.723, 11.705], [1.332, 7.182, 12.628], [-4.049, 7.519, 12.738], [-5.601, 5.526, 12.748], [1.38, 4.316, 12.764], [-2.014, 1.753, 13.007], [-4.289, 2.652, 13.043], [-3.092, 9.48, 13.823], [-2.177, 6.672, 13.923], [-1.373, 3.761, 13.911], [-0.03, 5.694, 13.976], [-0.278, 0.673, 14.048], [-5.774, 3.779, 14.286], [-3.773, 4.538, 15.023], [-4.713, 7.328, 15.017], [1.999, 6.262, 15.081], [-2.793, 1.504, 15.136], [-1.784, 5.127, 16.007], [-3.719, 10.819, 16.069], [-0.515, 7.104, 15.948], [0.396, 4.243, 15.947], [-1.511, 9.966, 16.039], [-6.296, 5.165, 16.077], [-5.66, 7.037, 17.234], [0.132, 8.919, 17.281], [-2.435, 3.25, 17.238], [-4.338, 8.981, 17.269], [-3.418, 6.21, 17.247], [2.359, 8.09, 17.286], [-0.897, 5.403, 18.194], [-6.705, 3.442, 18.249], [0.03, 2.512, 18.197], [-1.87, 8.256, 18.242], [1.586, 4.569, 19.177], [-4.163, 2.686, 19.166], [0.615, 7.536, 19.195], [-5.158, 5.6, 19.153], [-1.947, 1.845, 19.211], [-3.877, 7.592, 19.212], [-0.027, 5.679, 20.396], [-5.792, 3.762, 20.405], [-1.313, 3.694, 20.424], [-3.236, 9.453, 20.431], [-2.254, 6.492, 20.43], [-0.322, 0.751, 20.433], [-3.802, 4.423, 21.397], [1.978, 6.349, 21.369], [-2.835, 1.535, 21.384], [-4.762, 7.312, 21.387], [0.428, 4.278, 22.342], [-1.499, 10.015, 22.325], [-0.508, 7.071, 22.346], [-6.285, 5.17, 22.336], [-1.796, 5.092, 22.371], [-3.723, 10.86, 22.36], [-5.643, 7.029, 23.561], [0.126, 8.924, 23.554], [-2.424, 3.221, 23.564], [-4.364, 9.024, 23.623], [-3.412, 6.206, 23.587], [2.342, 8.081, 23.614], [-0.941, 5.363, 24.587], [-6.631, 3.484, 24.504], [0.041, 2.518, 24.539], [-1.86, 8.254, 24.555], [1.584, 4.56, 25.529], [-4.174, 2.681, 25.472], [0.596, 7.525, 25.53], [-5.161, 5.629, 25.493], [-1.968, 1.855, 25.502], [-3.858, 7.582, 25.533]]}, "structure_relaxed_in_r2scan": {"lattice_angstrom": [[3.846, 7.693, 0.0], [-7.693, 3.846, 0.0], [-1.817, 5.127, 42.811]], "species": ["Ga", "Ga", "Ga", "Ga", "Co", "Co", "Ga", "Ga", "Ga", "Ga", "Co", "Co", "Ga", "Ga", "Ga", "Ga", "Ga", "Co", "Ga", "Co", "Ga", "Ga", "Co", "Si", "Si", "Si", "Si", "Co", "Si", "Si", "Si", "Si", "Si", "Si", "Si", "Si", "Si", "Si", "Si", "Si", "Si", "Si", "Si", "Si", "Si", "Si", "Si", "Si", "Si", "Si", "Si", "Si", "Si", "Si", "Si", "Si", "Si", "Si", "Si", "Si", "Si", "Si", "Si", "Si", "Si", "Si", "Si", "Si", "Si", "Si", "Si", "Si", "Si", "Si", "Si", "Si", "Si", "Si", "Si", "Si", "Si", "Si", "Si", "Si", "Si", "Si", "Si", "Si", "Si", "Si", "Si", "Si", "Si", "Si", "Si", "Si", "Si", "Si", "Si", "Si", "Si", "Si", "Si", "Si", "Si", "Si", "Si", "Si", "Si", "Si", "Si", "Si", "Si", "Si", "Ga", "Co", "Ga", "Ga", "Co", "Ga", "Ga", "Ga", "Ga", "Co", "Ga", "Co", "Ga", "Ga", "Ga", "Ga", "Co", "Co", "Ga", "Ga", "Ga", "Ga", "Co", "Co", "Ga", "Ga", "Ga", "Ga", "Ga", "Ga", "Ga", "Ga", "Ga", "Ga", "Ga", "Ga", "Co", "Co", "Co", "Co", "Ga", "Ga", "Ga", "Ga", "Ga", "Ga", "Ga", "Ga", "Ga", "Ga", "Ga", "Ga", "Co", "Co", "Co", "Co", "Ga", "Ga", "Ga", "Ga", "Ga", "Ga", "Ga", "Ga", "Ga", "Ga", "Ga", "Ga", "Co", "Co"], "cartesian_positions_angstrom": [[-2.351, 7.2, -16.111], [-1.343, 4.295, -16.112], [-3.384, 10.074, -15.956], [-0.401, 1.439, -15.922], [-0.13, 6.359, -16.099], [-5.928, 4.351, -15.996], [-4.951, 7.946, -15.138], [1.82, 7.075, -15.096], [-3.952, 4.96, -15.044], [-2.981, 2.187, -15.047], [-1.945, 5.693, -14.406], [3.829, 7.665, -14.004], [0.273, 4.997, -14.024], [-1.786, 10.376, -13.905], [-0.805, 7.736, -13.898], [-6.318, 5.718, -13.84], [-3.34, 6.934, -13.118], [-5.629, 7.728, -12.95], [-2.235, 3.948, -12.817], [-3.676, 2.014, -12.774], [-1.446, 1.302, -12.703], [2.469, 6.195, -12.604], [-1.133, 5.903, -12.046], [-6.98, 3.946, -11.79], [0.388, 7.588, -11.677], [0.226, 3.947, -11.593], [-4.457, 3.74, -11.501], [-5.468, 5.701, -11.119], [-4.438, 7.72, -11.097], [-3.107, 5.658, -10.751], [-0.07, 1.963, -10.366], [-0.017, 9.526, -10.26], [-3.777, 9.772, -10.188], [-0.014, 5.752, -10.058], [-1.928, 1.931, -8.902], [-5.817, 5.774, -8.917], [-1.886, 9.567, -8.832], [1.98, 5.865, -8.837], [-1.922, 5.722, -8.728], [-5.756, 7.704, -7.543], [-5.736, 3.853, -7.528], [1.923, 7.747, -7.469], [-1.918, 3.79, -7.446], [-1.959, 7.685, -7.444], [-0.007, 7.699, -6.116], [-3.85, 3.838, -6.115], [-3.877, 7.694, -6.112], [-7.67, 3.853, -6.137], [0.027, 3.841, -6.129], [0.0, 9.616, -4.76], [-3.846, 5.77, -4.76], [-3.846, 9.616, -4.76], [0.0, 1.923, -4.76], [0.0, 5.77, -4.76], [1.923, 5.77, -3.4], [-1.923, 1.923, -3.4], [-1.923, 5.77, -3.4], [-1.923, 9.616, -3.4], [-5.77, 5.77, -3.4], [1.923, 7.693, -2.04], [-1.923, 3.846, -2.04], [-1.923, 7.693, -2.04], [-5.77, 3.846, -2.04], [-5.77, 7.693, -2.04], [-3.846, 7.693, -0.68], [-7.693, 3.846, -0.68], [0.0, 3.846, -0.68], [0.0, 7.693, -0.68], [-3.846, 3.846, -0.68], [-3.846, 9.616, 0.68], [0.0, 1.923, 0.68], [0.0, 5.77, 0.68], [0.0, 9.616, 0.68], [-3.846, 5.77, 0.68], [-1.923, 5.77, 2.04], [-1.923, 9.616, 2.04], [-5.77, 5.77, 2.04], [1.923, 5.77, 2.04], [-1.923, 1.923, 2.04], [-1.923, 7.693, 3.4], [-5.77, 3.846, 3.4], [-5.77, 7.693, 3.4], [1.923, 7.693, 3.4], [-1.923, 3.846, 3.4], [0.0, 3.846, 4.76], [0.0, 7.693, 4.76], [-3.846, 3.846, 4.76], [-3.846, 7.693, 4.76], [-3.846, 11.539, 4.76], [0.01, 5.774, 6.113], [0.013, 9.617, 6.117], [-3.873, 5.775, 6.123], [-3.83, 9.612, 6.119], [0.0, 1.917, 6.13], [-1.932, 5.829, 7.442], [-1.896, 9.652, 7.478], [1.942, 5.708, 7.47], [-1.923, 1.889, 7.492], [-5.79, 5.77, 7.522], [-1.904, 3.892, 8.744], [-1.957, 7.749, 8.833], [1.939, 7.601, 8.826], [-5.759, 3.85, 8.89], [1.906, 3.83, 8.916], [-0.029, 7.58, 10.154], [-3.762, 3.909, 10.162], [-0.072, 3.863, 10.228], [-3.849, 11.478, 10.238], [-3.841, 7.704, 10.263], [-3.222, 1.865, 11.163], [-3.153, 5.798, 11.498], [-0.3, 1.904, 11.541], [-4.368, 9.637, 11.681], [-0.696, 5.734, 11.7], [1.371, 7.156, 12.641], [-4.075, 7.507, 12.701], [-5.586, 5.495, 12.711], [1.38, 4.308, 12.809], [-2.011, 1.732, 13.0], [-4.296, 2.555, 13.149], [-3.066, 9.474, 13.801], [-2.142, 6.794, 13.911], [-1.377, 3.754, 13.89], [-0.031, 5.702, 13.983], [-0.262, 0.668, 14.039], [-5.774, 3.782, 14.296], [-3.758, 4.548, 14.96], [-4.713, 7.29, 15.016], [2.003, 6.259, 15.107], [-2.745, 1.519, 15.152], [-1.787, 5.137, 15.982], [-3.709, 10.818, 16.072], [-0.494, 7.104, 15.951], [0.38, 4.21, 15.917], [-1.496, 9.993, 16.056], [-6.29, 5.161, 16.081], [-5.676, 7.041, 17.236], [0.13, 8.916, 17.277], [-2.47, 3.285, 17.244], [-4.353, 8.985, 17.273], [-3.432, 6.171, 17.253], [2.36, 8.079, 17.291], [-0.895, 5.403, 18.187], [-6.731, 3.431, 18.264], [0.013, 2.522, 18.193], [-1.876, 8.258, 18.234], [1.584, 4.585, 19.173], [-4.162, 2.72, 19.155], [0.624, 7.523, 19.19], [-5.148, 5.576, 19.133], [-1.962, 1.842, 19.211], [-3.887, 7.586, 19.209], [-0.036, 5.68, 20.405], [-5.803, 3.757, 20.413], [-1.304, 3.675, 20.443], [-3.215, 9.422, 20.453], [-2.259, 6.511, 20.444], [-0.322, 0.785, 20.454], [-3.812, 4.426, 21.415], [1.982, 6.345, 21.362], [-2.831, 1.529, 21.393], [-4.762, 7.311, 21.392], [0.425, 4.259, 22.339], [-1.508, 9.983, 22.32], [-0.531, 7.091, 22.336], [-6.308, 5.187, 22.33], [-1.796, 5.086, 22.377], [-3.722, 10.858, 22.364], [-5.644, 7.026, 23.568], [0.128, 8.924, 23.567], [-2.443, 3.23, 23.584], [-4.395, 9.049, 23.663], [-3.417, 6.19, 23.6], [2.328, 8.031, 23.648], [-0.958, 5.357, 24.611], [-6.629, 3.48, 24.513], [0.04, 2.502, 24.554], [-1.857, 8.247, 24.57], [1.581, 4.573, 25.537], [-4.184, 2.69, 25.488], [0.606, 7.493, 25.545], [-5.157, 5.614, 25.494], [-1.975, 1.851, 25.518], [-3.856, 7.57, 25.548]]}}], "notes_on_the_results": {"notes": ["the search could add or remove atoms at the chemical potentials given, as if from a reservoir, and the interface energy includes what that gained; had the two crystals been their only source, with pure elements left over, the same cells would give 1.07 J/m², or less if those elements reacted in turn"]}, "run_times": ["structure search with the learned potential PET-MAD, 2 runs (155 to 184 atoms): 1,229 to 1,280 s each on 16 vCPUs (AMD EPYC).", "r²SCAN relaxation in our DFT code, 2 runs (155 to 184 atoms): 147 to 230 s each on 16 vCPUs (AMD EPYC).", "r²SCAN single point in our DFT code (155 atoms): 1,204 s on 16 vCPUs (AMD EPYC).", "r²SCAN single point in our DFT code (184 atoms): 299 s on 60 vCPUs (AMD EPYC)."]}